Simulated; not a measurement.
{"formula": "BaY2ZnO5", "space_group": "Pnma", "property": "formation and cohesive energy", "units": {"formation energy": "eV per atom", "cohesive energy": "eV per atom"}, "notes": ["The measured volume is a single paper's, mostly at room temperature, and other papers' can differ from it by 1 or 2%.", "These energies are for 0 K, without zero-point motion, and without spin–orbit coupling unless their method names it.", "The starting structure is a measured one from the Crystallography Open Database, with 36 atoms in the primitive cell.", "A method without structure_from relaxed the crystal itself. Its time sums all of its runs on this crystal, with any search of magnetic orders. A method with structure_from starts from that ground state, whose runs its time leaves out, and so does one with relaxed_again_from, which then relaxes the crystal by its own method. Runs on elements and free atoms, which many crystals share, are mostly left out too. Machines differ, so like runs' times can differ severalfold. K-points are counted before symmetry."], "calculated": {"the local density approximation": [{"method": "LDA", "program": "dft", "notes": ["Its PAW files were made for PBE, and in tests two programs' LDA formation energies typically differed by 0.01 eV per atom, and by 0.02 in oxides."], "values": {"formation energy": -3.245}, "volume_above_measured_percent": -4.8, "vCPU_hours": 0.25, "longest_run": "LDA single point (36 atoms, 24 k-points, spin-polarised): 28 s on 4 vCPUs (AMD EPYC)"}], "GGAs": [{"method": "BLYP", "program": "dft", "values": {"formation energy": -2.984}, "volume_above_measured_percent": 6.2, "vCPU_hours": 0.49, "longest_run": "BLYP single point (36 atoms, 24 k-points, spin-polarised): 33 s on 4 vCPUs (AMD EPYC)"}, {"method": "PBE", "program": "dft", "values": {"formation energy": -2.866}, "volume_above_measured_percent": 2.4, "vCPU_hours": 0.33, "longest_run": "PBE single point (36 atoms, 24 k-points, spin-polarised): 28 s on 4 vCPUs (AMD EPYC)"}, {"method": "PBEsol", "program": "dft", "values": {"formation energy": -2.973}, "volume_above_measured_percent": -1.8, "vCPU_hours": 0.33, "longest_run": "PBEsol single point (36 atoms, 24 k-points, spin-polarised): 33 s on 4 vCPUs (AMD EPYC)"}, {"method": "revPBE", "program": "dft", "values": {"formation energy": -2.707}, "volume_above_measured_percent": 4.7, "vCPU_hours": 0.29, "longest_run": "revPBE single point (36 atoms, 24 k-points, spin-polarised): 30 s on 4 vCPUs (AMD EPYC)"}, {"method": "RPBE", "program": "dft", "values": {"formation energy": -2.688}, "volume_above_measured_percent": 5.6, "vCPU_hours": 0.39, "longest_run": "RPBE single point (36 atoms, 24 k-points, spin-polarised): 30 s on 4 vCPUs (AMD EPYC)"}], "GGAs with dispersion forces": [{"method": "PBE+D3", "program": "dft", "values": {"formation energy": -2.967}, "volume_above_measured_percent": 0.1, "vCPU_hours": 0.33, "longest_run": "PBE+D3 single point (36 atoms, 24 k-points, spin-polarised): 33 s on 4 vCPUs (AMD EPYC)"}, {"method": "revPBE+D3", "program": "dft", "values": {"formation energy": -2.897}, "volume_above_measured_percent": 0.2, "vCPU_hours": 0.4, "longest_run": "revPBE+D3 single point (36 atoms, 24 k-points, spin-polarised): 31 s on 4 vCPUs (AMD EPYC)"}], "meta-GGAs": [{"method": "r²SCAN", "program": "dft", "values": {"formation energy": -3.163, "cohesive energy": 6.05}, "volume_above_measured_percent": 0.2, "vCPU_hours": 0.61, "longest_run": "r²SCAN single point (36 atoms, 24 k-points, spin-polarised): 22 s on 16 vCPUs (Intel Xeon)", "notes_on_the_results": {"notes": ["Its formation energy is from bcc Ba (space group Im-3m), hcp Y (space group P6_3/mmc, ferromagnetic in r²SCAN, unlike the real metal; the moments lower it by about 40 meV per atom), hcp Zn (space group P6_3/mmc) and O₂ molecules."]}}, {"method": "r²SCAN+D3", "program": "dft", "values": {"formation energy": -3.215}, "volume_above_measured_percent": -0.9, "vCPU_hours": 0.74, "longest_run": "r²SCAN+D3 single point with band energies (36 atoms, 24 k-points, bands at 58 k-points): 41 s on 16 vCPUs (AMD EPYC)", "notes_on_the_results": {"notes": ["Its formation energy is from bcc Ba (space group Im-3m), hcp Y (space group P6_3/mmc, ferromagnetic in r²SCAN+D3, unlike the real metal; the moments lower it by about 40 meV per atom), hcp Zn (space group P6_3/mmc) and O₂ molecules."]}}, {"method": "r²SCAN+D4", "program": "dft", "values": {"formation energy": -3.214}, "volume_above_measured_percent": -0.6, "vCPU_hours": 0.65, "longest_run": "r²SCAN+D4 single point (36 atoms, 24 k-points, spin-polarised): 34 s on 16 vCPUs (AMD EPYC)", "notes_on_the_results": {"notes": ["Its formation energy is from bcc Ba (space group Im-3m), hcp Y (space group P6_3/mmc, ferromagnetic in r²SCAN+D4, unlike the real metal; the moments lower it by about 40 meV per atom), hcp Zn (space group P6_3/mmc) and O₂ molecules."]}}, {"method": "r²SCAN+rVV10", "program": "dft", "values": {"formation energy": -3.232, "cohesive energy": 6.21}, "volume_above_measured_percent": -0.9, "vCPU_hours": 0.52, "longest_run": "r²SCAN+rVV10 single point (36 atoms, 24 k-points, spin-polarised): 18 s on 16 vCPUs (Intel Xeon)", "notes_on_the_results": {"notes": ["Its formation energy is from bcc Ba (space group Im-3m), hcp Y (space group P6_3/mmc, ferromagnetic in r²SCAN+rVV10, unlike the real metal; the moments lower it by about 40 meV per atom), hcp Zn (space group P6_3/mmc) and O₂ molecules."]}}], "hybrid functionals": [{"method": "B3LYP", "program": "dft", "values": {"formation energy": -3.149}, "volume_above_measured_percent": 3.2, "vCPU_hours": 1.2, "longest_run": "B3LYP relaxation (36 atoms, 8 k-points, 6 steps): 68 s on 16 vCPUs (AMD EPYC)", "notes_on_the_results": {"notes": ["Its formation energy is from bcc Ba (space group Im-3m), hcp Y (space group P6_3/mmc, antiferromagnetic in the lowest state that our search found in B3LYP, unlike the real metal), hcp Zn (space group P6_3/mmc) and O₂ molecules."]}}, {"method": "HSE06", "program": "dft", "values": {"formation energy": -2.987}, "volume_above_measured_percent": -0.2, "vCPU_hours": 1.0, "longest_run": "HSE06 relaxation (36 atoms, 8 k-points, 5 steps): 48 s on 16 vCPUs (AMD EPYC)", "notes_on_the_results": {"notes": ["Its formation energy is from bcc Ba (space group Im-3m), hcp Y (space group P6_3/mmc, ferromagnetic in the lowest state that our search found in HSE06, unlike the real metal; the moments lower it by about 50 meV per atom), hcp Zn (space group P6_3/mmc) and O₂ molecules."]}}, {"method": "HSE06+D3", "program": "dft", "values": {"formation energy": -3.125}, "volume_above_measured_percent": -3.1, "vCPU_hours": 1.1, "longest_run": "HSE06+D3 relaxation (36 atoms, 8 k-points, 5 steps): 85 s on 16 vCPUs (Intel Xeon)", "notes_on_the_results": {"notes": ["Its formation energy is from bcc Ba (space group Im-3m), hcp Y (space group P6_3/mmc, antiferromagnetic in the lowest state that our search found in HSE06+D3, unlike the real metal), hcp Zn (space group P6_3/mmc) and O₂ molecules."]}}, {"method": "HSEsol", "program": "dft", "values": {"formation energy": -3.095}, "volume_above_measured_percent": -2.9, "vCPU_hours": 2.5, "longest_run": "HSEsol relaxation (36 atoms, 8 k-points, 6 steps): 4.7 min on 16 vCPUs (AMD EPYC)", "notes_on_the_results": {"notes": ["Its formation energy is from bcc Ba (space group Im-3m), hcp Y (space group P6_3/mmc, ferromagnetic in the lowest state that our search found in HSEsol, unlike the real metal), hcp Zn (space group P6_3/mmc) and O₂ molecules."]}}, {"method": "PBE0", "program": "dft", "values": {"formation energy": -3.009}, "volume_above_measured_percent": -0.2, "vCPU_hours": 1.1, "longest_run": "PBE0 relaxation (36 atoms, 8 k-points, 4 steps): 45 s on 16 vCPUs (AMD EPYC)", "notes_on_the_results": {"notes": ["Its formation energy is from bcc Ba (space group Im-3m), hcp Y (space group P6_3/mmc, ferromagnetic in the lowest state that our search found in PBE0, unlike the real metal), hcp Zn (space group P6_3/mmc) and O₂ molecules."]}}, {"method": "r²SCAN0", "program": "dft", "values": {"formation energy": -3.205}, "volume_above_measured_percent": -1.1, "vCPU_hours": 1.1, "longest_run": "r²SCAN0 relaxation (36 atoms, 8 k-points, 5 steps): 54 s on 16 vCPUs (AMD EPYC)", "notes_on_the_results": {"notes": ["Its formation energy is from bcc Ba (space group Im-3m), hcp Y (space group P6_3/mmc, antiferromagnetic in the lowest state that our search found in r²SCAN0, unlike the real metal), hcp Zn (space group P6_3/mmc) and O₂ molecules."]}}, {"method": "r²SCANh", "program": "dft", "values": {"formation energy": -3.181}, "volume_above_measured_percent": -0.4, "vCPU_hours": 1.1, "longest_run": "r²SCANh relaxation (36 atoms, 8 k-points, 5 steps): 45 s on 16 vCPUs (AMD EPYC)", "notes_on_the_results": {"notes": ["Its formation energy is from bcc Ba (space group Im-3m), hcp Y (space group P6_3/mmc, ferromagnetic in the lowest state that our search found in r²SCANh, unlike the real metal; the moments lower it by about 75 meV per atom), hcp Zn (space group P6_3/mmc) and O₂ molecules."]}}]}}